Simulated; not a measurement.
{"formula": "Y3Ru2Zn9", "space_group": "Immm", "property": "Bader charges", "method": {"name": "r²SCAN, with Bader's analysis of the density", "program": "our DFT code", "known_error": "In our tests on over 100 crystals, our DFT code's and VASP's mean charges of an element differed by 0.01 e in the median, and by about 0.3 e at most, in perchlorates, where our DFT code's match a calculation with all the electrons."}, "notes": ["Sites are numbered by element in the order of the structure's list, and are given only where an element's atoms differ by 0.05 e or more.", "A Bader charge is not an oxidation state: in a salt it's usually smaller, and in an alloy it also counts how the atoms share the space.", "Our own script averages the atoms' charges, and gives any maximum of the density on a bond between two like atoms of a non-metal or metalloid to those atoms.", "Electrons between the atoms, as in an electride, count as an atom's unless the density has a maximum there."], "values": {"mean_charges_e": {"Y": 1.66, "Ru": -0.93, "Zn": -0.35}, "charges_of_unlike_sites_e": {"Zn1": -0.06, "Zn2": -0.32, "Zn3": -0.44}, "mean_basin_volumes_Å3": {"Y": 15.8, "Ru": 20.4, "Zn": 17.1}}, "structure": {"cell": {"a": 4.286, "b": 9.044, "c": 12.505}, "sites": [["Y", "2a", 0, 0, 0], ["Y", "4i", 0, 0, 0.3089], ["Ru", "4h", 0, 0.1826, 0.5], ["Zn", "2d", 0.5, 0, 0.5], ["Zn", "8l", 0, 0.2777, 0.1239], ["Zn", "8l", 0, 0.3594, 0.3393]], "relaxed_in": "r²SCAN", "starting_structure": "a calculated one from the Alexandria database"}, "ground_state": {"method": "r²SCAN", "program": "our DFT code", "energy_above_hull_meV_per_atom": 20, "magnetic_order": "none"}, "run_times": {"this_property": ["Our DFT code, r²SCAN single point with Bader charges (14 atoms, 400 k-points): 18 s on 16 vCPUs (AMD EPYC)."]}}